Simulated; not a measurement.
{"material": "amorphous SiO₂/largely crystalline HfO₂ with an oxide layer of 75% Sm and 25% Ta", "family": "dipole layers between amorphous silica and largely crystalline hafnia", "design": {"dopant": "Sm", "codopant": "Ta", "share": 25}, "added_cations_1e14_per_cm2": {"Sm": 5.44, "Ta": 1.81}, "method": "Learned potentials made this structure. NEP89 quenched the two films, and PET-MAD relaxed them, and then, with every mass set to 25 u, melted the middle of the stack at 5000 K, held it at 3200 K for 4.5 ps, cooled it to 1400 K in 9 ps and then to 100 K, and relaxed it. r²SCAN in our DFT code at 500 eV (PAW, Γ point, dipole correction) then relaxed it for up to 12 steps, towards 0.12 eV/Å. Atoms tagged 0 stayed where the potentials put them, and those tagged 2 moved as one body. The undoped stacks' and crystalline oxides' values were calculated beforehand in our DFT code, with the same PAW files. A threshold shift is the vacuum step of a blank, which is the same stack with a layer of HfO₂, less this stack's. The learned potential is poor for open 4f shells, so it melted Y in place of Sm, and only the DFT relaxation tells the two apart. There Sm is trivalent, with its 4f electrons held in the core, so their levels are left out of the gap.", "check_against_measurements": "This method missed its check: for six elements, differences between mean shifts were 0.32 V off, where 0.25 was allowed and predicting no change gives 0.44. That supports a large change's direction, and not its size. The other quantities are unchecked. No measured shift was compared for Sm.", "limits": "There is no silicon channel, gate metal or fixed charge, and the layer was put at the interface by hand. The potentials have no explicit long-range electrostatics. PET-MAD's energies favour large dipoles more than r²SCAN's do, so it probably exaggerates differences between layers. The slab's free faces can set its gap. The melt's height is fixed by an assumed volume for each oxide, which the added thickness mostly repeats.", "note": "This is one small glass. Its step scatters from glass to glass by 0.6 to 1.2 V, depending on the layer, so only the mean of many is a prediction. A state's shares are as our DFT code divides it among the atoms, and another division would give other shares.", "caution": "Some of these results are doubtful; see the notes after them.", "zero_of_the_shifts": "The blank only adds HfO₂ to HfO₂, which should shift nothing, yet its vacuum step lies 0.26 ± 0.05 V from that of the stack with no layer, for an unknown cause. So the zero of these shifts is unsure by about that much, and those from the blank were mostly more negative than the measured ones.", "threshold_shift_of_all_cells_V": {"mean": -0.351, "standard_error": 0.07, "cells": 128, "mean_from_the_stack_with_no_layer": -0.087}, "r2SCAN": {"vacuum_step_hafnia_less_silica_eV": -0.82, "slab_gap_eV": 3.97, "highest_filled_state_shares": {"Si": 0.0, "O": 0.95, "Hf": 0.05, "Sm": 0.0, "Ta": 0.0}, "lowest_empty_state_shares": {"Si": 0.0, "O": 0.37, "Hf": 0.08, "Sm": 0.02, "Ta": 0.53}, "threshold_shift_V": -0.585, "largest_force_left_eV_per_angstrom": 0.38, "dopants": {"Sm": {"effective_coordination_number": 5.36, "oxygen_bond_angstrom": 2.347, "share_of_its_oxygens_on_Si": 0.53, "share_of_its_oxygens_on_Hf": 0.67}, "Ta": {"effective_coordination_number": 5.73, "oxygen_bond_angstrom": 1.986, "share_of_its_oxygens_on_Si": 0.0, "share_of_its_oxygens_on_Hf": 0.91}}, "Si_O_Si_bridges": 40, "oxygens_on_one_Si": 16, "O_O_bonds": 0}, "structure_from_the_learned_potentials": {"cell_angstrom": [10.5, 10.5, 29.0], "elements": "Si O Si O O Si Si O Si O O O O Si O Si O O O O Si O Si O O Si Si Si O O O O Si O O Si O O O Si O O O Si O Si O O O O O O O Si Si O O O O O O O Si Si Si O Si O O Si O O O Hf O O O Hf Hf O Hf O O O O O O O O O O Hf O O O Hf O O O Hf O O O O O Hf O O O Hf O Hf O Hf Hf O Hf O O O O O Hf Hf O Hf Hf O O O Hf O Hf Hf O O Hf O O O Hf O Hf Hf Sm O O O O Sm O O Sm O O O O Sm O Ta Ta O O Sm O Sm", "tags": "0000110001101111111110100001111010101101010011010100110011100000000011001221112122121221222111111121221122212212212212111222111122122112212221111111111111111111111111", "positions_angstrom": [[4.75, 7.036, 8.43], [2.42, 5.132, 5.684], [0.911, 1.338, 5.949], [9.968, 1.146, 5.18], [6.111, 10.305, 12.899], [7.099, 5.413, 9.112], [4.015, 5.354, 6.062], [6.361, 6.863, 8.64], [9.177, 10.267, 5.613], [8.508, 9.881, 14.07], [7.251, 7.83, 13.454], [8.077, 5.046, 7.783], [5.847, 4.383, 9.469], [3.652, 1.032, 10.265], [7.819, 5.701, 10.514], [2.904, 6.998, 13.551], [3.189, 4.526, 10.023], [10.17, 9.284, 15.742], [4.336, 0.851, 8.824], [2.072, 8.615, 9.535], [1.751, 4.602, 9.249], [4.184, 5.686, 7.671], [3.25, 8.508, 10.664], [8.884, 2.545, 7.895], [4.571, 6.675, 5.274], [6.017, 2.934, 6.037], [1.333, 4.062, 6.278], [7.416, 9.371, 12.889], [4.351, 6.583, 14.244], [0.252, 0.945, 14.53], [2.076, 1.363, 10.223], [9.097, 10.41, 7.253], [0.634, 2.016, 10.516], [2.568, 8.235, 5.293], [4.427, 2.371, 10.865], [8.727, 3.839, 6.922], [2.984, 7.792, 12.109], [7.04, 0.762, 9.442], [7.56, 3.459, 5.832], [9.456, 0.157, 15.215], [10.188, 4.301, 6.285], [0.706, 2.078, 18.089], [1.618, 2.688, 5.443], [0.97, 7.788, 8.646], [1.306, 6.163, 8.966], [0.712, 2.291, 13.587], [4.386, 8.223, 7.37], [5.093, 4.688, 11.951], [6.209, 0.022, 7.289], [9.987, 1.045, 9.733], [0.701, 8.116, 7.111], [10.209, 9.089, 5.093], [0.699, 3.604, 10.072], [4.661, 3.994, 10.544], [6.171, 10.5, 5.659], [0.667, 1.459, 7.549], [10.005, 8.215, 9.234], [3.767, 10.037, 10.96], [4.304, 7.495, 9.915], [5.818, 1.536, 5.198], [7.659, 10.104, 5.083], [1.819, 3.884, 7.8], [4.148, 8.184, 5.747], [5.887, 1.155, 8.399], [1.2, 8.951, 5.807], [4.926, 4.071, 5.645], [9.696, 1.158, 8.139], [5.078, 9.391, 5.158], [0.229, 1.895, 12.074], [5.145, 0.601, 13.95], [1.77, 10.483, 5.819], [5.759, 2.565, 7.608], [3.24, 2.791, 18.433], [4.292, 2.501, 23.492], [0.292, 9.505, 21.904], [6.676, 4.318, 20.296], [2.935, 0.873, 16.665], [5.675, 9.408, 19.836], [6.958, 7.751, 22.39], [9.232, 10.198, 19.021], [4.295, 6.0, 23.491], [3.149, 0.752, 23.914], [3.785, 8.925, 16.72], [5.591, 7.75, 23.862], [5.946, 0.462, 15.393], [0.294, 6.003, 21.904], [5.543, 9.504, 21.906], [10.045, 6.359, 16.147], [0.339, 4.251, 23.859], [8.068, 2.501, 22.101], [8.071, 6.002, 22.099], [0.58, 6.021, 19.783], [6.814, 7.792, 20.293], [1.705, 7.76, 20.239], [1.357, 4.18, 20.319], [5.779, 6.022, 19.735], [8.212, 4.059, 16.511], [1.378, 0.756, 20.215], [8.399, 4.252, 23.912], [8.598, 5.617, 17.465], [5.54, 2.503, 21.905], [3.15, 7.752, 23.913], [2.267, 2.599, 13.679], [9.846, 7.475, 19.142], [0.289, 2.5, 21.901], [9.544, 2.5, 23.489], [3.148, 4.252, 23.917], [9.463, 6.255, 13.634], [5.59, 4.25, 23.861], [9.547, 9.5, 23.492], [6.663, 0.701, 20.193], [9.543, 6.0, 23.489], [0.342, 0.752, 23.861], [8.973, 7.7, 14.9], [1.707, 4.252, 22.388], [2.82, 9.502, 22.102], [0.565, 5.277, 14.679], [5.543, 6.001, 21.904], [6.432, 9.711, 17.988], [1.937, 4.504, 16.075], [8.56, 2.38, 19.259], [8.401, 0.753, 23.916], [4.294, 9.502, 23.491], [6.957, 0.752, 22.391], [4.005, 6.391, 17.062], [0.225, 9.23, 19.711], [5.66, 6.102, 15.846], [4.106, 0.283, 19.07], [2.818, 2.502, 22.103], [2.821, 6.0, 22.102], [10.384, 2.832, 19.73], [5.59, 0.753, 23.863], [1.707, 0.751, 22.387], [2.93, 7.819, 18.212], [9.729, 4.723, 18.949], [8.069, 9.502, 22.108], [1.709, 7.752, 22.388], [4.691, 4.158, 16.206], [8.4, 7.749, 23.916], [0.341, 7.753, 23.86], [6.956, 4.252, 22.388], [6.598, 5.87, 17.908], [7.86, 0.847, 18.309], [4.872, 0.093, 17.012], [2.081, 9.796, 15.292], [7.506, 7.066, 16.007], [6.057, 1.903, 17.649], [1.928, 6.007, 18.267], [4.288, 4.814, 19.198], [5.299, 2.704, 19.637], [6.416, 4.828, 14.46], [3.703, 10.429, 14.073], [6.693, 2.795, 15.671], [2.16, 5.523, 13.379], [4.405, 7.798, 19.471], [1.613, 9.535, 18.19], [8.556, 1.013, 16.243], [7.237, 5.775, 12.586], [8.091, 9.274, 11.471], [2.271, 1.096, 18.452], [3.212, 4.603, 17.475], [10.33, 3.545, 14.131], [5.278, 2.224, 13.836], [8.144, 9.234, 9.428], [1.885, 7.744, 14.563], [3.952, 3.99, 13.799]]}, "structure_after_r2SCAN": {"cell_angstrom": [10.5, 10.5, 29.0], "elements": "Si O Si O O Si Si O Si O O O O Si O Si O O O O Si O Si O O Si Si Si O O O O Si O O Si O O O Si O O O Si O Si O O O O O O O Si Si O O O O O O O Si Si Si O Si O O Si O O O Hf O O O Hf Hf O Hf O O O O O O O O O O Hf O O O Hf O O O Hf O O O O O Hf O O O Hf O Hf O Hf Hf O Hf O O O O O Hf Hf O Hf Hf O O O Hf O Hf Hf O O Hf O O O Hf O Hf Hf Sm O O O O Sm O O Sm O O O O Sm O Ta Ta O O Sm O Sm", "tags": "0000110001101111111110100001111010101101010011010100110011100000000011001221112122121221222111111121221122212212212212111222111122122112212221111111111111111111111111", "positions_angstrom": [[4.75, 7.036, 8.43], [2.42, 5.132, 5.684], [0.911, 1.338, 5.949], [9.968, 1.146, 5.18], [5.968, 10.507, 12.645], [7.114, 5.402, 9.094], [4.015, 5.354, 6.062], [6.361, 6.863, 8.64], [9.177, 10.267, 5.613], [8.374, 10.108, 13.76], [6.863, 8.088, 13.746], [8.077, 5.046, 7.783], [5.853, 4.4, 9.44], [3.623, 1.108, 10.205], [7.885, 5.75, 10.429], [2.697, 7.089, 13.392], [3.176, 4.553, 9.982], [9.915, 9.51, 15.588], [4.308, 0.902, 8.764], [2.085, 8.677, 9.426], [1.739, 4.628, 9.233], [4.184, 5.686, 7.671], [3.228, 8.597, 10.578], [8.884, 2.545, 7.895], [4.571, 6.675, 5.274], [6.017, 2.934, 6.037], [1.333, 4.062, 6.278], [7.14, 9.434, 12.839], [4.114, 6.698, 14.113], [-0.014, 1.197, 14.43], [2.049, 1.46, 10.236], [9.097, 10.41, 7.253], [0.585, 2.095, 10.483], [2.568, 8.235, 5.293], [4.434, 2.419, 10.802], [8.727, 3.839, 6.922], [2.846, 7.947, 12.01], [7.017, 0.723, 9.45], [7.56, 3.459, 5.832], [9.2, 0.356, 15.012], [10.188, 4.301, 6.285], [0.452, 2.203, 17.834], [1.618, 2.688, 5.443], [0.97, 7.788, 8.646], [1.32, 6.187, 8.947], [0.51, 2.505, 13.496], [4.386, 8.223, 7.37], [5.03, 4.808, 11.871], [6.209, 0.022, 7.289], [9.987, 1.081, 9.723], [0.701, 8.116, 7.111], [10.209, 9.089, 5.093], [0.652, 3.677, 10.034], [4.648, 4.039, 10.508], [6.171, 10.5, 5.659], [0.667, 1.459, 7.549], [10.006, 8.201, 9.25], [3.749, 10.107, 10.865], [4.304, 7.54, 9.904], [5.818, 1.536, 5.198], [7.659, 10.104, 5.083], [1.819, 3.884, 7.8], [4.148, 8.184, 5.747], [5.887, 1.155, 8.399], [1.2, 8.951, 5.807], [4.926, 4.071, 5.645], [9.696, 1.158, 8.139], [5.078, 9.391, 5.158], [0.071, 2.026, 12.0], [4.98, 0.74, 13.729], [1.77, 10.483, 5.819], [5.759, 2.565, 7.608], [2.942, 2.959, 18.153], [4.025, 2.647, 23.293], [0.024, 9.651, 21.705], [6.427, 4.479, 20.112], [2.74, 1.024, 16.437], [5.385, 9.544, 19.643], [6.691, 7.897, 22.19], [8.996, 10.227, 18.666], [4.027, 6.146, 23.292], [2.882, 0.898, 23.715], [3.54, 9.073, 16.488], [5.324, 7.896, 23.662], [5.736, 0.467, 15.168], [0.027, 6.149, 21.704], [5.275, 9.65, 21.706], [9.872, 6.574, 16.024], [0.072, 4.397, 23.659], [7.801, 2.647, 21.901], [7.803, 6.148, 21.899], [0.38, 6.132, 19.594], [6.535, 7.936, 20.091], [1.447, 7.906, 20.033], [1.157, 4.305, 20.121], [5.513, 6.16, 19.54], [8.183, 4.264, 16.353], [1.089, 0.949, 19.99], [8.131, 4.398, 23.712], [8.421, 5.812, 17.367], [5.272, 2.649, 21.706], [2.883, 7.898, 23.714], [2.077, 2.654, 13.623], [9.612, 7.562, 18.923], [0.022, 2.646, 21.702], [9.276, 2.646, 23.289], [2.88, 4.398, 23.717], [9.235, 6.577, 13.513], [5.322, 4.396, 23.662], [9.279, 9.646, 23.293], [6.445, 0.806, 19.996], [9.276, 6.146, 23.29], [0.075, 0.898, 23.662], [8.749, 7.91, 14.9], [1.44, 4.398, 22.189], [2.553, 9.648, 21.902], [0.373, 5.588, 14.48], [5.275, 6.147, 21.705], [6.157, 9.82, 17.807], [1.82, 4.747, 15.767], [8.366, 2.451, 19.102], [8.133, 0.899, 23.717], [4.027, 9.648, 23.291], [6.69, 0.898, 22.191], [3.819, 6.57, 16.904], [-0.034, 9.342, 19.484], [5.516, 6.329, 15.738], [3.845, 0.466, 18.876], [2.55, 2.648, 21.904], [2.554, 6.146, 21.902], [10.187, 2.934, 19.528], [5.323, 0.899, 23.664], [1.439, 0.897, 22.187], [2.684, 7.961, 17.976], [9.513, 4.834, 18.828], [7.802, 9.648, 21.909], [1.441, 7.898, 22.188], [4.539, 4.344, 16.083], [8.132, 7.895, 23.716], [0.074, 7.899, 23.661], [6.689, 4.398, 22.188], [6.366, 5.9, 17.746], [7.608, 0.953, 18.152], [4.663, 0.229, 16.792], [1.852, 9.976, 15.005], [7.352, 7.28, 16.095], [5.836, 1.996, 17.425], [1.692, 6.148, 18.037], [4.001, 4.981, 19.022], [4.988, 2.832, 19.424], [6.306, 5.092, 14.384], [3.535, 10.564, 13.762], [6.618, 2.981, 15.489], [1.939, 5.655, 13.096], [4.119, 7.96, 19.266], [1.369, 9.694, 17.986], [8.27, 1.169, 16.041], [7.079, 6.123, 12.459], [7.609, 8.773, 11.444], [2.006, 1.219, 18.201], [3.003, 4.771, 17.26], [10.176, 3.824, 13.933], [5.123, 2.357, 13.69], [7.981, 9.032, 9.337], [1.598, 7.759, 14.397], [3.727, 4.152, 13.755]]}, "notes_on_the_results": {"known_limit": "Where our DFT code holds a lanthanide's 4f shell in the core, it uses pslibrary's PAW files with an added f projector. That projector was set by agreement with VASP, so a repeat in VASP isn't wholly independent. "}, "run_times": ["melt and quench of 2 cells with the learned potential PET-MAD, 64 runs (166 atoms): 3,091 to 5,809 s each on 4 vCPUs (AMD EPYC, Intel Xeon).", "r²SCAN relaxation in our DFT code, 128 runs (166 atoms): 147 to 1,119 s each on 16 vCPUs (AMD EPYC, Intel Xeon).", "HSE06 single point in our DFT code, 4 runs (166 atoms): 480 to 665 s each on 16 vCPUs (AMD EPYC)."]}